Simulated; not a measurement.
{"material": "amorphous SnO₂", "defect": "Mn in place of Sn", "method": "These results are calculated by density functional theory, in the hybrid HSE06 unless a key names another functional. The film is modelled by 6 periodic cells, with no surface, which were chosen from 8 for a low energy and a wide gap. First the learned potential PET-MAD-S 1.6 quenched them from the melt at about 60 K/ps, with springs to keep hot anions from pairing. r²SCAN then aged each by keeping whichever of over 100 local disturbances lowered it, and r²SCAN+rVV10 relaxed it to zero stress. Plain r²SCAN then relaxed its atoms once more. Each site is a random Sn atom of a cell. The film only relaxes about the defect, and isn't melted or annealed with it, so an impurity that was there during growth may be bonded otherwise. Our plane-wave PAW DFT code relaxed each charge at fixed volume and spin, first in r²SCAN (500 eV) from distorted starts and from the neighbouring charges' structures, and then in HSE06 (450 eV) from the best of those, at the k-point (¼, ¼, ¼), with Γ too for the band edges. Spin–orbit coupling and zero-point motion are left out. Charged cells have Kumagai and Oba's correction, and vertical levels that of Gake et al., both in our own code, with the film's dielectric constants from perturbation theory in r²SCAN, at Γ in one to three of its cells.", "known_error": "In our tests, mostly on vacancies, H and main-group guests in oxides and nitrides, a site's thermodynamic level in HSE06 moved by 0.05 eV in VASP at the same structures (root mean square), by 0.2 in a cell four times as large, and by 0.2 with 60% more starts, which moved a mean of six sites by 0.1. Most hardly moved, and a few by 1 eV or more. Those starts moved HSE06's vertical levels by 0.4 eV, and formation energies in both HSE06 and r²SCAN by 0.2, apart from two sites in Si₃N₄. Where we compared them, HSE06's gaps of such cells lay from about 1.5 eV under measured ones (SiO₂ and AlN) to about 1 over (Nb₂O₅), so whether a level near an edge is in a real film's gap isn't settled.", "check_against_measurements": "In HSE06, eleven vertical levels in amorphous oxides were 0.9 eV from measured absorption, photoemission and detrapping energies (root mean square), which misses our bar of 0.6, though an absorption also has the attraction that these leave out. The error in a change was 1.2 eV, against 2.1 for predicting none. HSE06's thermodynamic levels in two silicate glasses failed against redox potentials in melts: under 80% of pairs were in order, and changes were worse than predicting none. A melt compensates each charge and these cells don't, and the errors follow the defect's charge, by about 1 eV for each unit.", "definitions": "A level is the Fermi level at which two relaxed charges are equal in energy, whatever barrier lies between them. A vertical level keeps the atoms of its first charge, and has no attraction between electron and hole. Each method's edges are its own highest filled and lowest empty levels of the same cell with nothing added. They can be tail states, and they and the film's own traps can lie on the miscoordinated atoms that a fast quench leaves. U is the level at which a charge gains an electron less that at which it loses one. It is given only at sites where every carrier is on or beside the defect, and the spin on the Mn changes in both steps with no bond between anions made or broken, so its mean needn't be the difference of the mean levels. A carrier counts as spread if under about half of it lies in a sphere of 15 atoms' volume. So small a cell can't hold a shallow, hydrogen-like state. A state with no unpaired electron is spin-restricted. Each method has its own state of each charge, which is the lowest that it found, except that one with a spread carrier has to be 0.7 eV lower to count, and one with a carrier trapped elsewhere 0.5 eV. Charges that weren't tried can be lower, as the film itself can trap further carriers. A bond is any contact within 0.45 Å of the covalent radii's sum that no third atom bridges at over 80°. Formation energies have the Fermi level at the method's own valence edge, and exchange atoms with δ-Mn and grey Sn. They leave out what the glass itself gained, where undoing the defect shows a gain. If the Mn held all the change, its formal valence would be the charge plus 4. An atom's spin or share is that in its Voronoi cell.", "charges_tried": ["+1", "0", "−1", "−2"], "site": "4 of 6", "place_angstrom": [11.01, -0.07, 8.61], "bonds_of_the_Sn_that_was_there_in_r2scan": "O at 2.03, O at 2.05, O at 2.06, O at 2.09, O at 2.11, O at 2.16 Å", "the_host_cells_atoms_by_number_of_bonds_in_r2scan": {"O": {"2": 5, "3": 63, "4": 2}, "Sn": {"5": 5, "6": 28, "7": 2}}, "structure_before_relaxing_made_from_the_r2scan_host": {"lattice_angstrom": [[11.402, 0.117, -0.238], [0.113, 10.797, -0.205], [-0.235, -0.208, 10.659]], "positions_angstrom": {"O1": [2.22, 2.74, 1.47], "O2": [10.14, 9.42, 7.21], "O3": [3.36, 10.48, 5.67], "O4": [4.82, 5.14, 2.69], "O5": [4.59, 1.64, 4.82], "O6": [10.45, 1.57, 7.45], "O7": [7.07, 0.49, 0.12], "O8": [5.17, 8.5, 3.96], "O9": [1.44, 6.41, 10.57], "O10": [8.91, 8.32, 10.08], "O11": [3.49, 7.62, 2.02], "O12": [1.9, 9.0, 4.28], "O13": [7.4, 3.14, 1.18], "O14": [3.77, 1.87, 7.65], "O15": [5.37, 4.97, 5.31], "O16": [0.15, 0.41, 1.94], "O17": [3.04, 10.52, -0.05], "O18": [6.83, 8.38, 1.45], "O19": [1.16, 1.47, 4.65], "O20": [9.75, 6.86, 6.24], "O21": [1.24, 2.93, 6.63], "O22": [5.2, -0.11, 2.29], "O23": [4.04, 1.62, 10.19], "O24": [9.22, 9.83, 1.95], "O25": [0.78, 7.86, 6.42], "O26": [7.32, 1.51, 8.49], "O27": [4.08, 4.76, 0.13], "O28": [5.25, 10.15, 8.38], "O29": [9.71, 6.1, 0.91], "O30": [0.21, 1.46, 10.11], "O31": [10.88, 10.2, 4.36], "O32": [9.63, 2.24, 1.26], "O33": [7.23, 6.4, 6.62], "O34": [8.12, 0.89, 6.21], "O35": [3.98, 7.84, 10.3], "O36": [1.44, 0.55, 8.09], "O37": [11.1, 7.4, 3.46], "O38": [4.69, 7.66, 6.62], "O39": [7.44, 8.8, 7.42], "O40": [0.36, 9.16, 9.96], "O41": [5.99, 3.77, 9.64], "O42": [0.21, 4.2, 0.44], "O43": [2.89, 9.01, 8.07], "O44": [4.55, 4.91, 7.85], "O45": [6.12, 10.11, 5.53], "O46": [9.46, 0.08, 9.95], "O47": [8.53, 8.98, 4.76], "O48": [6.99, 6.7, 4.02], "O49": [4.88, 2.65, 2.16], "O50": [3.11, 3.71, 5.02], "O51": [2.17, 5.82, 7.39], "O52": [9.02, 3.25, 9.31], "O53": [7.16, 3.84, 6.95], "O54": [2.89, 0.24, 3.04], "O55": [7.54, 0.88, 3.23], "O56": [1.36, 5.55, 2.45], "O57": [0.16, 5.04, 5.16], "O58": [2.07, 3.61, 9.36], "O59": [10.77, 6.77, 8.64], "O60": [11.27, 3.57, 2.83], "O61": [9.79, 1.86, 4.08], "O62": [2.92, 6.83, 4.86], "O63": [10.98, 4.37, 7.98], "O64": [6.67, 5.95, 1.2], "O65": [8.96, 4.8, 3.41], "O66": [6.96, 3.39, 4.07], "O67": [8.33, 5.88, 9.1], "O68": [6.23, 6.97, 9.26], "O69": [9.41, 3.76, 5.83], "O70": [1.0, 8.77, 1.81], "Sn71": [8.86, 0.12, 4.51], "Sn72": [2.14, 4.84, 0.61], "Sn73": [2.79, 1.8, 5.85], "Sn74": [1.85, 7.33, 3.16], "Sn75": [6.54, 5.22, 8.24], "Sn76": [3.58, 5.39, 6.1], "Sn77": [9.15, 7.83, 8.05], "Sn78": [2.14, 8.26, 10.86], "Sn79": [5.74, 4.19, 1.05], "Sn80": [10.49, 8.4, 5.16], "Sn81": [8.48, 2.84, 2.86], "Sn82": [4.77, 8.16, 8.59], "Sn83": [5.46, 7.08, 2.52], "Sn84": [7.95, 7.13, 0.25], "Sn85": [10.74, 5.54, 2.77], "Sn86": [0.23, 2.34, 1.35], "Sn87": [2.69, 8.52, 6.11], "Sn88": [0.23, 5.89, 7.07], "Sn89": [6.62, 8.07, 5.49], "Sn90": [11.21, 3.16, 4.88], "Sn91": [10.58, 9.77, 0.51], "Sn92": [3.67, 1.19, 1.41], "Sn93": [4.03, 3.37, 9.06], "Sn94": [10.11, 5.09, 9.69], "Sn95": [1.11, 10.56, 3.38], "Sn96": [3.26, 0.17, 8.91], "Sn97": [7.62, 4.99, 5.15], "Sn98": [8.7, 2.59, 7.31], "Sn99": [7.24, 10.33, 1.57], "Sn100": [0.64, 2.56, 8.49], "Sn101": [4.91, 3.5, 4.0], "Sn102": [6.89, 10.73, 7.26], "Sn103": [8.13, 1.72, 10.36], "Sn104": [4.68, 10.48, 4.02], "Mn105": [11.01, -0.07, 8.61]}}, "gap_in_hse06_ev": 2.2, "gap_in_r2scan_ev": 1.12, "levels": [{"charges": "+1/0", "above_valence_edge_in_hse06_ev": 1.05, "below_conduction_edge_in_hse06_ev": 1.15, "above_valence_edge_in_r2scan_ev": 0.01, "notes_on_hse06": ["Here a carrier lies mainly on the film's atoms beyond the defect's first neighbours at charge +1, in a trap that the film has anyway or that the defect made."]}, {"charges": "0/−1", "above_valence_edge_in_hse06_ev": 1.94, "below_conduction_edge_in_hse06_ev": 0.25, "above_valence_edge_in_r2scan_ev": 1.65}, {"charges": "−1/−2", "above_valence_edge_in_hse06_ev": 2.73, "below_conduction_edge_in_hse06_ev": -0.53, "above_valence_edge_in_r2scan_ev": 2.23, "notes_on_hse06": ["Here it lies above the conduction edge, so charge −2 is at best metastable."]}], "vertical_levels": [{"from_charge": "−1", "to_charge": "0", "above_valence_edge_in_hse06_ev": 0.48, "below_conduction_edge_in_hse06_ev": 1.71}, {"from_charge": "−2", "to_charge": "−1", "above_valence_edge_in_hse06_ev": 1.11, "below_conduction_edge_in_hse06_ev": 1.09}], "u_by_charge_in_hse06_ev": {"−1": 0.79}, "states_in_hse06": [{"charge": "+1", "unpaired_electrons": 2, "carriers": "some trapped elsewhere in the film", "lowest_of_the_charges_tried_at_fermi_levels": "below 1.05 eV", "formation_energy_in_r2scan_ev": -0.13, "correction_included_in_hse06_ev": 0.01, "bonds_of_the_added_Mn": "O at 1.83, O at 1.84, O at 1.92, O at 1.93, O at 1.95, O at 2.06 Å", "atoms_with_most_spin": [{"atom": "Mn105", "spin": 2.94}, {"atom": "O9", "spin": -0.88, "from_the_added_atom_angstrom": 5.1, "bonds": "Sn at 2.11, Sn at 2.16 Å"}], "other_minima": [{"uncorrected_energy_over_this_in_hse06_ev": 0.51, "unpaired_electrons": 2, "carriers": "on or beside the defect"}, {"uncorrected_energy_over_this_in_hse06_ev": 0.55, "unpaired_electrons": 4, "carriers": "on or beside the defect"}], "unpaired_electrons_tried_in_either_method": [0, 2, 4], "starts": {"HSE06": 3, "r²SCAN": 18}, "largest_force_ev_per_angstrom": 0.03, "relaxed_positions_of_atoms_that_moved_over_0.15_angstrom": {"O2": [10.33, 9.67, 7.46], "O6": [10.39, 1.52, 7.66], "O9": [1.58, 6.33, 10.45], "O17": [3.21, 10.46, -0.05], "O20": [9.79, 7.01, 6.33], "O35": [3.64, 7.5, 10.02], "O40": [0.37, 9.35, 9.94], "O70": [0.97, 8.57, 1.63], "Sn72": [2.15, 4.63, 0.62], "Sn77": [9.37, 8.07, 8.1], "Sn80": [10.52, 8.32, 4.99], "Sn85": [10.69, 5.52, 2.62], "Mn105": [10.97, 0.08, 8.8]}}, {"charge": "0", "unpaired_electrons": 3, "carriers": "on or beside the defect", "lowest_of_the_charges_tried_at_fermi_levels": "above 1.05 eV and below 1.94 eV", "formation_energy_in_r2scan_ev": -0.12, "bonds_of_the_added_Mn": "O at 1.84, O at 1.84, O at 1.93, O at 1.93, O at 1.95, O at 2.05 Å", "atoms_with_most_spin": [{"atom": "Mn105", "spin": 2.95}], "unpaired_electrons_tried_in_either_method": [1, 3], "starts": {"HSE06": 2, "r²SCAN": 10}, "largest_force_ev_per_angstrom": 0.008, "relaxed_positions_of_atoms_that_moved_over_0.15_angstrom": {"O2": [10.32, 9.67, 7.42], "O6": [10.41, 1.52, 7.63], "O20": [9.78, 7.02, 6.3], "O40": [0.34, 9.33, 9.93], "Sn77": [9.35, 8.09, 8.08], "Sn80": [10.53, 8.35, 5.0], "Mn105": [10.98, 0.08, 8.79]}}, {"charge": "−1", "unpaired_electrons": 4, "carriers": "on or beside the defect", "lowest_of_the_charges_tried_at_fermi_levels": "above 1.94 eV", "formation_energy_in_r2scan_ev": 1.53, "correction_included_in_hse06_ev": 0.16, "bonds_of_the_added_Mn": "O at 1.85, O at 1.96, O at 1.99, O at 2.01, O at 2.04 Å", "atoms_with_most_spin": [{"atom": "Mn105", "spin": 3.75}], "other_minima": [{"uncorrected_energy_over_this_in_hse06_ev": 1.08, "unpaired_electrons": 2, "carriers": "some away from the defect"}], "unpaired_electrons_tried_in_either_method": [0, 2, 4], "starts": {"HSE06": 2, "r²SCAN": 14}, "largest_force_ev_per_angstrom": 0.028, "relaxed_positions_of_atoms_that_moved_over_0.15_angstrom": {"O2": [10.18, 9.61, 7.31], "O11": [3.63, 7.49, 2.04], "O14": [4.03, 1.95, 7.61], "O35": [3.82, 7.82, 10.23], "O36": [1.73, 0.84, 7.84], "O40": [0.26, 9.25, 9.88], "Sn73": [2.75, 1.76, 6.01], "Sn77": [9.27, 8.03, 8.05], "Sn78": [1.97, 8.32, 10.63], "Sn80": [10.5, 8.35, 5.01], "Mn105": [10.88, 0.04, 8.65]}}, {"charge": "−2", "unpaired_electrons": 5, "carriers": "on or beside the defect", "formation_energy_in_r2scan_ev": 3.77, "correction_included_in_hse06_ev": 0.55, "bonds_of_the_added_Mn": "O at 2.07, O at 2.19, O at 2.19, O at 2.20, O at 2.31, O at 2.33 Å", "atoms_with_most_spin": [{"atom": "Mn105", "spin": 4.65}], "other_minima": [{"uncorrected_energy_over_this_in_hse06_ev": 0.54, "unpaired_electrons": 3, "carriers": "some away from the defect"}], "unpaired_electrons_tried_in_either_method": [1, 3, 5], "starts": {"HSE06": 2, "r²SCAN": 13}, "largest_force_ev_per_angstrom": 0.027, "relaxed_positions_of_atoms_that_moved_over_0.15_angstrom": {"O2": [10.08, 9.34, 6.99], "O4": [5.0, 5.06, 2.76], "O6": [10.49, 1.71, 7.23], "O10": [8.84, 8.36, 9.93], "O11": [3.67, 7.42, 2.08], "O14": [3.92, 1.93, 7.63], "O24": [9.22, 9.77, 1.75], "O35": [3.83, 7.83, 10.26], "O36": [1.61, 0.73, 7.93], "O46": [9.36, 0.21, 9.76], "O70": [1.28, 8.78, 1.86], "Sn78": [1.98, 8.31, 10.72], "Sn91": [10.44, 9.97, 0.25], "Mn105": [11.01, -0.1, 8.36]}}]}